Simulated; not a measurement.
{"formula": "CuAlS2", "space_group": "I-42d", "property": "the elastic constants, and the bulk, shear and Young's moduli", "method": {"name": "small strains, starting from the crystal as relaxed in r²SCAN+D3", "program": "our DFT code", "run_in": "r²SCAN+D3", "as_run": ["Our DFT code strained the relaxed crystal, in r²SCAN+D3."], "in_general": "The cell is strained slightly along each independent direction, its atoms are relaxed, and the elastic constants are read from the stresses, in the ground state's own method and magnetic order. The moduli are Hill's means for a dense polycrystal at 0 K. They say how a perfect crystal gives at first, and nothing of when it yields or breaks. Our DFT code, VASP or ABINIT gives the forces and stresses, and our own scripts fit the constants to them. Outside our DFT code they also relax the atoms, and they correct VASP's stress for its cutoff."}, "notes": ["Our DFT code strained the relaxed crystal, in r²SCAN+D3."], "structure": {"cell": {"a": 5.267, "c": 10.426}, "sites": [["Cu", "4a", 0, 0, 0], ["Al", "4b", 0, 0, 0.5], ["S", "8d", 0.2562, 0.25, 0.125]], "relaxed_in": "r²SCAN+D3", "starting_structure": "a measured one from the Crystallography Open Database"}, "values": {"bulk_modulus_in_GPa": 92, "shear_modulus_in_GPa": 38, "Young's_modulus_in_GPa": 101}, "notes_on_the_results": {"notes": ["Elastic constants in GPa (atoms relaxed under strains of about 1%, x along a and y in the plane of a and b): C₁₁ = 122, C₁₂ = 73.8, C₁₃ = 77.5, C₃₃ = 127, C₄₄ = 53.0, C₆₆ = 52.3.", "A polycrystal, by Hill's mean: bulk modulus 92.0 GPa, shear modulus 38.2 GPa, Young's modulus 101 GPa, Poisson's ratio 0.32."]}, "run_times": {"this_calculation": ["Our DFT code, r²SCAN+D3 relaxation in a fixed cell for the elastic constants, 2 runs (8 atoms, 147 k-points): 13 s (6 steps) and 20 s (5 steps) on 16 vCPUs (AMD EPYC).", "Our DFT code, r²SCAN+D3 relaxation in a fixed cell for the elastic constants, 2 runs (8 atoms, 147 k-points, 5 steps): 26 to 27 s each on 4 vCPUs (AMD EPYC).", "Together these used 12 vCPU-minutes."]}}